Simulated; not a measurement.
{"formula": "Co2Pd", "space_group": "I4/mmm", "property": "optical response and colour of a metal", "method": {"name": "r²SCAN", "program": "dft", "known_error": "In our tests on 21 metals, its reflectance near 633 nm missed the measured one by 4 percentage points in the median, but by 19 to 28 in copper, TiN and AuAl₂, and in an earlier test by 38 in VN."}, "notes": ["The spectrum is that of independent particles, without local fields or spin–orbit coupling. The free electrons' damping isn't calculated, but taken as 0.1 eV. The transitions between bands are smeared by 0.1 eV, and their lifetimes, which would smooth peaks and dips, are left out.", "A reflectance is a flat surface's at normal incidence, and the colour is that of its mirror reflection in daylight. They and ε are means over polarisations. The film is free-standing and has that mean ε, and the sunlight is AM1.5G. The sphere is far smaller than the wavelength, and a value for a range is a mean over photon energy.", "These are the figures of the magnetic order that is given, and can change much with that order. The plasma energy and colour can be far off if the moments are false.", "The lowest plasmon is taken as the first energy at which ε₁ rises through zero with an ε₂ under 2, or under 5 if that zero is sharp.", "The remaining notes are on the crystal's structure and ground state.", "r²SCAN puts the magnetic metals Cr, Fe and Co too low in energy beside many of their compounds, so one that has been made can seem unstable, most of all where that element is among its competing phases.", "r²SCAN can give a metal moments that are too large, or that the real one lacks, and can choose the wrong order."], "caution": "The crystal's structure or ground state is in some doubt; see the notes after the results.", "structure": {"cell": {"a": 2.617, "c": 10.802}, "sites": [["Co", "4e", 0, 0, 0.324], ["Pd", "2a", 0, 0, 0]], "relaxed_in": "r²SCAN", "starting_structure": "a calculated one from the Alexandria database"}, "values": {"unscreened_plasma_energy_of_free_electrons_eV": 6.95, "least_unscreened_plasma_energy_over_polarisations_eV": 6.55, "polarisation_of_plasmon_and_onset": "none, as they are those of the mean ε", "lowest_plasmon_eV": null, "interband_onset_eV": null, "reflectance_percent": {"450 nm": 63, "550 nm": 73, "633 nm": 75, "650 nm": 75}, "permittivity_at_633_nm": {"ε1": -21, "ε2": 25}, "interband_ε2": {"0.5 eV": 50, "0.75 eV": 54, "1 eV": 43, "1.25 eV": 37, "1.5 eV": 36, "2 eV": 23, "3 eV": 12, "5 eV": 5.0}, "plasmonic_quality_−ε1/ε2_at_633_nm": 0.83, "colour_CIELAB": {"L*": 88, "a*": -1, "b*": 8, "C*": 8}, "sunlight_absorbed_by_an_opaque_piece_percent": 27, "daylight_through_a_10_nm_film_percent": 20, "width_of_hyperbolic_range_eV": 0.0, "absorption_of_a_small_sphere_in_water_um2_per_um3": {"400 to 700 nm": 14, "700 to 1350 nm": 3.1}, "mean_interband_ε2_from_800_to_2500_nm": 44}, "ground_state": {"method": "r²SCAN", "program": "dft", "energy_above_hull_meV_per_atom": 64, "magnetic_order": "ferromagnetic"}, "notes_on_the_results": {"notes": ["The free electrons' plasma energy is 6.95 eV (7.1 across c and 6.5 along c). The mean ε₁ first rises through zero at 9.14 eV, but with an ε₂ of 2.3 that is too damped to count as a plasmon. With such a loss a zero counts only if its width is under a fifth of its energy, and this one's width is more than that energy. The mean ε has no plasmon up to 24 eV.", "The mean ε₂ of the transitions between bands is already over 1 at 0.3 eV, the lowest energy that is looked at, so no onset is given.", "The absorption of a small sphere of it in water has no strong, clear peak between 0.5 and 5 eV, but rises to 106 μm² per μm³ by 5 eV. The sphere's plasmon needs ε₁ near −3.5 and a small ε₂.", "The remaining notes are on the crystal's structure and ground state.", "Learned potentials relaxed some other structures of this formula and put them higher, and DFT didn't calculate them, so one may still be lower."]}, "run_times": {"this_property": ["r²SCAN single point with independent-particle optics (3 atoms, 6,561 k-points, 28 empty bands, spin-polarised): 6.9 min on 4 vCPUs (AMD EPYC)."]}}